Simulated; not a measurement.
{"formula": "CuNiAuO4", "space_group": "Imma", "property": "lattice thermal conductivity", "of": {"temperature_K": 600}, "method": {"name": "the phonons' Boltzmann equation with three-phonon, four-phonon and isotope scattering but none by electrons or spins, and wave-like tunnelling between branches, on forces from r²SCAN+U", "program": "The DFT code, phono3py 4.13 and FourPhonon 1.3, with our own scripts for the force constants", "known_error": "In our test on six metals, against the lattice's part in published calculations that have the electrons' scattering, three came within 15% and three were about 2 to 4 times too high, and four carbides and nitrides that we checked for their high values were 4 to 9 times too high."}, "notes": ["The crystal is taken as perfectly ordered, and any mixing of its elements on one kind of site, as in a solid solution, would usually lower the conductivity, and greatly if their masses differ widely.", "The conductivity is a mean over directions, for the perfect lattice as it is at 0 K, whether or not that survives to this temperature.", "The force constants were fitted to the forces in 100 randomly displaced supercells, without the long-range forces of Born charges, which need a gap.", "The forces are those of the ferromagnetic state that was calculated, at 0 K. Heat that the spins carry is left out, and so is their scattering of phonons. That scattering would lower the lattice's part, above all where the spins are disordered.", "The strongest bonds set the cubic forces' share, which says little of a loosely held atom.", "The carriers' medians are weighted by the heat that each mode carries, and that of the free path needn't be the product of the other two. These medians follow whichever modes still carry the heat, so more scattering can raise them.", "Branches are counted from the lowest at each wavevector.", "The phonons' mesh has 630 wavevectors, and a listed mode's share of the heat is that of all its equivalent wavevectors together. The modes nearest Γ also stand for the longer waves that the mesh misses, so their shares, and those of the lowest frequencies, depend on the mesh.", "Tunnelling between branches is in the conductivity, and is left out of the shares of the heat and of the medians.", "An element's sites are numbered in the order in which the structure lists them.", "The heat capacity and the diffusivity too are the vibrations' alone.", "The supercells' electrons are smeared by 0.2 eV, which weakens any anomaly that comes from the Fermi surface.", "Wavevectors q are in the reciprocal axes of the conventional cell.", "The values leave out spin–orbit coupling.", "The remaining notes are on the crystal's structure and ground state.", "r²SCAN binds monovalent Cu in oxides too weakly against divalent Cu and the metal, by about 0.1 eV for each Cu atom in our test against measurement. So it makes Cu₂O unstable against CuO and Cu, though the real one is stable.", "r²SCAN+U can choose the wrong magnetic order, or give one to a crystal that really has none."], "caution": "Some of these results are doubtful; see the notes after them.", "structure": {"cell": {"a": 5.884, "b": 6.233, "c": 8.508}, "sites": [["Cu", "4e", 0, 0.25, 0.6426], ["Ni", "4c", 0.25, 0.25, 0.25], ["Au", "4a", 0, 0, 0], ["O", "8h", 0, 0.0235, 0.2378], ["O", "8i", 0.2379, 0.25, 0.0009]], "relaxed_in": "r²SCAN+U (U = 2.4 eV on Ni)", "starting_structure": "a calculated one from the Alexandria database"}, "values": {"conductivity_W_per_m_K": 3.7, "conductivity_by_axis_W_per_m_K": {"a": 3.5, "b": 3.8, "c": 3.7}, "isotopically_pure_conductivity_W_per_m_K": 3.7, "conductivity_in_100_nm_grains_W_per_m_K": 2.8, "conductivity_by_axis_within_one_100_nm_grain_W_per_m_K": {"a": 2.6, "b": 3.1, "c": 2.7}, "frequency_below_which_heat_is_carried_in_100_nm_grains_cm-1": {"50%": 64, "90%": 232}, "percent_of_heat_by_the_lowest_three_branches_in_100_nm_grains": 78, "lattice_thermal_diffusivity_mm2_per_s": 1.0, "isochoric_heat_capacity_MJ_per_m3_K": 3.52, "heat_carriers": {"median_free_path_nm": 25, "median_speed_km_per_s": 2.5, "median_lifetime_ps": 8.0, "percent_of_heat_capacity_that_carries_half_the_heat": 0.62}, "frequency_below_which_heat_is_carried_cm-1": {"50%": 53, "90%": 155}, "percent_of_heat_by_frequency_cm-1": {"0 to 50": 44, "50 to 100": 40, "100 to 150": 6, "150 to 200": 2, "200 to 250": 1, "250 to 300": 2, "over 300": 5}, "percent_of_heat_by_branch": {"1": 23, "2": 33, "3": 28, "4": 2, "5": 2, "6": 1, "7 to 42": 12}, "modes_that_carry_the_most_heat": [{"branch": 3, "at": "q = (1/9, 0, 0)", "equivalent_wavevectors": 2, "frequency_cm-1": 32, "speed_km_per_s": 4.9, "lifetime_ps": 42, "percent_of_heat": 4.1}, {"branch": 3, "at": "q = (0, 0, 1/5)", "equivalent_wavevectors": 2, "frequency_cm-1": 38, "speed_km_per_s": 4.8, "lifetime_ps": 22, "percent_of_heat": 2.8}, {"branch": 3, "at": "q = (1/9, 0, 1/5)", "equivalent_wavevectors": 4, "frequency_cm-1": 51, "speed_km_per_s": 4.8, "lifetime_ps": 13, "percent_of_heat": 2.6}, {"branch": 3, "at": "q = (0, 1/7, 0)", "equivalent_wavevectors": 2, "frequency_cm-1": 42, "speed_km_per_s": 5.3, "lifetime_ps": 17, "percent_of_heat": 2.6}, {"branch": 3, "at": "q = (0, 1/7, 1/5)", "equivalent_wavevectors": 4, "frequency_cm-1": 59, "speed_km_per_s": 5.2, "lifetime_ps": 10, "percent_of_heat": 2.5}, {"branch": 2, "at": "q = (1/9, 0, 0)", "equivalent_wavevectors": 2, "frequency_cm-1": 16, "speed_km_per_s": 2.5, "lifetime_ps": 100, "percent_of_heat": 2.4}, {"branch": 3, "at": "q = (1/9, 1/7, 1/5)", "equivalent_wavevectors": 8, "frequency_cm-1": 65, "speed_km_per_s": 4.8, "lifetime_ps": 6.7, "percent_of_heat": 2.4}, {"branch": 2, "at": "q = (1/9, 1/7, 1/5)", "equivalent_wavevectors": 8, "frequency_cm-1": 32, "speed_km_per_s": 2.6, "lifetime_ps": 22, "percent_of_heat": 2.3}], "heat_capacity_weighted_anharmonic_linewidth_percent_of_frequency": 7.0, "cubic_forces_at_classical_thermal_displacements_percent_of_harmonic": 26, "four_phonon_percent_of_heat_carrying_phonons_scattering": 10, "tunnelling_percent_of_conductivity": 13}, "ground_state": {"method": "r²SCAN+U", "program": "dft", "energy_above_hull_meV_per_atom": 145, "magnetic_order": "ferromagnetic", "kind_of_order_is_decided_in_this_method": false}, "notes_on_the_results": {"notes": ["Its phonons live so long that scattering by electrons, which is left out, may well dominate. So the conductivity may be several times too high, and fall too fast with temperature.", "In r²SCAN+U the crystal has no gap, or one of under 0.1 eV. Heat that electrons carry, which is most of a good metal's, is left out, and so is their scattering of phonons. In our test, InAs, InSb and black phosphorus, whose calculated gaps are under 0.1 eV, came within 13% of their measured conductivities. Cu, TiC and θ-TaN came within 15% of the lattice's part in published calculations that have that scattering, but W was 4 times as high. Al was about 2 to 3.5 times as high as published even without it. TiN, HfN, TaC and NbC, which were checked for their high values, were 4 to 9 times as high as published lattice parts.", "The conductivity would be 11% higher without four-phonon scattering, and 1% lower in the relaxation-time approximation.", "Our own correction for the longest sound waves, which phono3py's mesh samples poorly, gives 12% of the conductivity.", "The grains' walls are taken to scatter every phonon. The conductivity in grains includes 0.48 W/(m K) of tunnelling, which was calculated again with the walls' scattering added to the modes' widths. The values by axis within one grain include tunnelling.", "Tunnelling isn't calculated again for the mean values without four-phonon scattering and with one isotope of each element, but is held at 0.48 W/(m K).", "By the fitted force constants, the lowest optical mode at Γ is 119 cm⁻¹, moving the atoms mostly along c, with 78% of its kinetic energy on Au and 10% on O (10% on O1); and the lowest mode of the waves that double the cell, at q = (1/2, 0, 1/2), is 58 cm⁻¹, with 62% of its kinetic energy on Au, 15% on Cu and 15% on O. A mode can be low because its atoms are heavy, so these shares needn't show which atom is held most loosely.", "At 600 K its phonons are strongly damped. Heat then also shifts their frequencies, which is left out, and can change the value by a third or more.", "A separate calculation of its harmonic spectrum, by frozen waves, found no imaginary mode at its own wavevectors.", "The remaining notes are on the crystal's structure and ground state.", "The magnetic order is undecided, since the lowest states are too close to rank with confidence.", "The crystal comes out as a metal with its U, which suits insulators: a U favours moments, and an order of charges or orbitals that would open a gap can be missed."]}, "run_times": {"this_property": ["Drawing of randomly displaced supercells: 3 s on 4 vCPUs (AMD EPYC).", "r²SCAN+U single point, 104 runs (spin-polarised): from 39 s (42 atoms, 36 k-points) to 5.9 min (70 atoms, 72 k-points) on 16 vCPUs, summing to 3.2 h.", "phono3py and FourPhonon, phonon Boltzmann transport with three-phonon scattering and randomly sampled four-phonon processes, after a fit of force constants to given forces (14 atoms, 630 three-phonon q-points): 4.6 min on 16 vCPUs (AMD EPYC).", "Together these used 52 vCPU-hours."]}}